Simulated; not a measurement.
{"formula": "AgBiSnSe4", "space_group": "Imma", "property": "Mössbauer parameters", "of": {"nucleus": "119Sn"}, "method": {"name": "r²SCAN+rVV10", "program": "dft", "known_error": "In our tests its isomer shifts missed 27 measured ones by 0.12 mm/s on average, and its splittings were typically a quarter off, and too large for tin(II)."}, "notes": ["The parameters are for atoms at rest. Velocities are for the γ ray of 23.87 keV. The splitting has the sign of eQVzz, for the excited level's tabulated quadrupole moment Q of −132 mb (Stone, IAEA, INDC(NDS)-0833, 2021).", "The isomer shift is against CaSnO₃ or SnO₂, from the density at the nucleus by a straight line that is fitted to the measured shifts of 27 sites. How well it ranks similar crystals hasn't been tested.", "Spin–orbit coupling is left out, which can move the gradients at and beside Bi and Sn. In our tests it moved some heavy elements' by next to nothing, and Bi's in Bi₂Se₃ by over half.", "The remaining notes are on the crystal's structure and ground state.", "r²SCAN+rVV10 puts Cu's and Ag's filled d levels too high, so such a compound's gap is typically 0.6 to 1.1 eV too narrow, and can close."], "structure": {"cell": {"a": 8.159, "b": 8.252, "c": 11.492}, "sites": [["Ag", "4e", 0, 0.25, 0.6268], ["Bi", "4a", 0, 0, 0], ["Sn", "4c", 0.25, 0.25, 0.25], ["Se", "8h", 0, 0.023, 0.2544], ["Se", "8i", 0.2501, 0.25, 0.0164]], "relaxed_in": "r²SCAN+rVV10", "starting_structure": "a calculated one from the Alexandria database"}, "values": {"sites": {"Sn": {"isomer_shift_mm_per_s": 1.51, "quadrupole_splitting_mm_per_s": 0.46, "Vzz_1e21_V_per_m2": -5.47, "asymmetry": 0.29, "Vzz_axis": "along c (towards a neighbouring Se)"}}}, "ground_state": {"method": "r²SCAN+rVV10", "program": "dft", "energy_above_hull_meV_per_atom": 39, "magnetic_order": "none"}, "notes_on_the_results": {"notes": ["By Löwdin's projections, Sn's valence shell holds 1.30 s and 2.03 p electrons, of which the p orbital along the axis of Vzz holds 0.69 electrons, and the two across it 0.67 each on average. These counts move charge from anions to cations, so they compare only between sites with like neighbours, and to about 0.03 electron. In our tests an imbalance of under 0.2 electron followed the gradient poorly. In a few test crystals an s electron was worth about +3.6 mm/s of shift, and a p electron −0.4."]}, "run_times": {"this_property": ["r²SCAN+rVV10 single point with electric field gradients, 2 runs (14 atoms): 26 s (6×6×6 k-mesh) and 32 s (8×8×8 k-mesh) on 16 vCPUs (AMD EPYC).", "r²SCAN+rVV10 single point (14 atoms, 6×6×6 k-mesh): 26 s on 16 vCPUs (AMD EPYC).", "Together these used 22 vCPU-minutes."]}}